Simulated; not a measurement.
{"formula": "Ba2AgAu4Sb3", "space_group": "P-4m2", "property": "surface energy and work function", "of": {"face": "(0 0 1)", "termination": "half a plane of Au, with Sb at 1.44 Å beneath it as cut"}, "method": {"name": "r²SCAN+rVV10 on a slab", "program": "dft", "known_error": "In our r²SCAN tests, work functions were 0.2 eV too low on average and up to 0.7 (37 faces of 16 crystals), and five elements' mean surface energies within 21% of measurement; compounds' are untested."}, "notes": ["The surface stress is rough: in our test on one face of a metal, it went from 0.8 to 1.9 N/m with the mesh and the thickness.", "The cut leaves half of one plane on each side, and a face that ends in a whole plane can have very different values.", "The slab is bare and stoichiometric. A learned potential (PET-OMat) chose its cut and starting positions, from which r²SCAN+rVV10 relaxed it, with its middle held. A reconstruction may have been missed, and no other thickness was tried.", "The values leave out spin–orbit coupling."], "structure": {"cell": {"a": 4.818, "c": 11.008}, "sites": [["Ba", "2g", 0, 0.5, 0.2547], ["Ag", "1a", 0, 0, 0], ["Au", "1c", 0.5, 0.5, 0.5], ["Au", "1d", 0, 0, 0.5], ["Au", "2g", 0, 0.5, 0.8758], ["Sb", "1b", 0.5, 0.5, 0], ["Sb", "2g", 0, 0.5, 0.6305]], "relaxed_in": "r²SCAN+rVV10", "starting_structure": "a calculated one from the Alexandria database", "slab": {"atoms": 20, "thickness_A": 11.0, "surface_cell": {"a": 6.81, "b": 6.81, "gamma": 90.0}}}, "values": {"surface_energy_J_per_m2": 0.74, "work_function_eV": 4.89, "tensile_surface_stress_averaged_over_directions_N_per_m": -0.6, "outer_atoms_move_out_from_slab_middle_A": {"Au": -0.82}}, "ground_state": {"method": "r²SCAN+rVV10", "program": "dft", "energy_above_hull_meV_per_atom": 34, "magnetic_order": "none"}, "notes_on_the_results": {"notes": ["The cut breaks 17.2 Au–Sb (2.80 Å) and 17.2 Ba–Au (3.62 Å) bonds per nm², besides 8.6 Au–Au (3.41 Å) contacts, for the two new faces together."]}, "run_times": {"this_property": ["The learned potential PET-OMat, first guess at the structure, which DFT may not use (10 atoms): 8 s on 4 vCPUs (AMD EPYC).", "The learned potential PET-OMat, screening and relaxations of candidate slabs, 3 runs (at most 112 atoms): from 49 s (1 face) to 4.5 min (13 faces) on 16 vCPUs, summing to 7.3 min.", "r²SCAN+rVV10 relaxation in a fixed cell, 3 runs (cell with vacuum): from 1.9 min (20 atoms, 36 k-points, 4 steps) to 3.4 min (30 atoms, 32 k-points, 9 steps) on 16 vCPUs (Intel Xeon), summing to 8.6 min.", "r²SCAN+rVV10 single point, 6 runs: from 39 s (10 atoms, 840 k-points) to 3.1 min (40 atoms, 40 k-points, cell with vacuum) on 16 vCPUs (Intel Xeon), summing to 9.4 min.", "Together these used 6.7 vCPU-hours.", "These runs were for 3 cuts of its faces together."]}}